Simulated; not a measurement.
{"formula": "K2U2ZrSe6", "space_group": "C2/m", "property": "electric field gradients and quadrupole couplings", "method": {"name": "r²SCAN+rVV10", "program": "dft", "known_error": "In our tests on 74 crystals, none a known magnet or with a U, 83 quadrupole couplings lay typically 10% from the measured ones, but small ones can be far off, and in four salts with nearly degenerate d orbitals Fe's Mössbauer splittings were mostly 1.6 to 3 times too large."}, "notes": ["The gradients are for atoms at rest. Vzz is the tensor's principal value of largest size. A coupling is the size of eQVzz/h, for the isotope's tabulated quadrupole moment Q (Stone, IAEA, INDC(NDS)-0833, 2021). A site's number counts its element's sites in the structure's order.", "Spin–orbit coupling is left out, which can move the gradients at and beside U. In our tests it moved some heavy elements' by next to nothing, and Bi's in Bi₂Se₃ by over half.", "The gradients are those of the magnetic state, whose order, uneven filling of the orbitals or slight distortion can give a site a gradient or an asymmetry that the structure's symmetry forbids. Where it makes a site's atoms differ, the largest is given. An NQR line leaves out the hyperfine field of that order, which would split it.", "The remaining notes are on the crystal's structure and ground state.", "A partly filled 5f shell has several states in r²SCAN, and a calculation can end in one that is up to 0.1 eV per atom above the lowest, with another gap and another ranking of the magnetic orders.", "The ground state's moments on uranium are the spins alone, without the orbital moments that spin–orbit coupling brings. The real moments on uranium, and their order, may be quite different, or they may vanish.", "r²SCAN puts the filled 5f levels of uranium too high and the empty ones too low, which can close a gap, and then makes its magnetic order unreliable.", "r²SCAN+rVV10 can give a metal moments that are too large, or that the real one lacks, and can choose the wrong order."], "caution": "Some of these results are doubtful; see the notes after them.", "values": {"sites": {"K": {"Vzz_1e21_V_per_m2": -1.34, "asymmetry": 0.12, "Vzz_axis": "at 48° to its shortest bond (to Se)", "isotope": "39K", "quadrupole_coupling_size_MHz": 1.95, "highest_NQR_line_MHz": 0.978}, "U": {"Vzz_1e21_V_per_m2": null}, "Zr": {"Vzz_1e21_V_per_m2": null}, "Se1": {"Vzz_1e21_V_per_m2": 3.85, "asymmetry": 0.14}, "Se2": {"Vzz_1e21_V_per_m2": 4.45, "asymmetry": 0.21}}}, "structure": {"cell": {"a": 7.144, "b": 12.231, "c": 8.086, "beta": 107.42}, "sites": [["K", "4g", 0, 0.1709, 0], ["U", "4h", 0, 0.3335, 0.5], ["Zr", "2c", 0, 0, 0.5], ["Se", "4i", 0.2434, 0, 0.2946], ["Se", "8j", 0.229, 0.1571, 0.7064]], "relaxed_in": "r²SCAN+rVV10", "starting_structure": "a calculated one from the Alexandria database"}, "ground_state": {"method": "r²SCAN+rVV10", "program": "dft", "energy_above_hull_meV_per_atom": 18, "magnetic_order": "ferromagnetic", "kind_of_order_is_decided_in_this_method": false}, "notes_on_the_results": {"notes": ["In 10²¹ V/m², Vzz comes out as +7.84 (asymmetry 0.06) at U. That isn't given as a value, since the f shell may be partly filled, and this calculation can't be relied on for which of its orbitals are filled.", "In 10²¹ V/m², Vzz comes out as −1.02 (asymmetry 0.82) at Zr. That isn't given as a value, since it changes much with the k-points.", "At Se1 and Se2, a coarser mesh of k-points may change the gradient by up to a quarter, or by 0.04 × 10²¹ V/m² where it is small.", "Where the asymmetry is near 1, Vzz's sign and axis say little.", "The remaining notes are on the crystal's structure and ground state.", "The magnetic order is undecided, since an order that lay near or below parallel spins in rougher runs has no final run on this structure.", "The ground state's bands, in r²SCAN+rVV10, touch or overlap only slightly, and that functional can close a real gap.", "Spin–orbit coupling takes the ground state's density of states at the Fermi level from 0.10 to 0.13 per eV per atom."]}, "run_times": {"this_property": ["r²SCAN+rVV10 single point with electric field gradients, with its SCF unconverged (22 atoms, 336 k-points, spin-polarised): 3.7 h on 16 vCPUs (Intel Xeon).", "r²SCAN+rVV10 single point with electric field gradients, 2 runs (22 atoms, spin-polarised): 3.9 min (144 k-points) and 3.0 h (336 k-points) on 16 vCPUs (AMD EPYC).", "Together these used 107 vCPU-hours."]}}